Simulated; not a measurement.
{"formula": "Bi2V3(PO4)6", "space_group": "P1", "property": "orbital make-up of the electronic states", "method": {"name": "r²SCAN+U (U = 1 eV on V), with Löwdin's projections of the states", "program": "our DFT code", "known_error": "In our tests on eleven compounds of Cr to Ni, VASP's U, which acts on other orbitals than our DFT code's, gave the d states 1 to 9 points more of the valence edge, in one made the lowest empty state another band's, and moved the d states' centre up by up to 0.4 eV and the anion's p down by up to 0.6 in the five where those were compared, while another choice of orbitals often changes a share by 10 to 60% of itself."}, "notes": ["Our DFT code projects the states on free atoms' orbitals, made orthogonal by Löwdin's method, and our own script averages over energy, so counts and shares are approximate.", "A shell's centre is the mean energy of the middle 80% of its filled states, over all its element's atoms, and its marks are the means around their 10% and 90% points. Its count includes its share of the bonds, so a formally empty shell has one too.", "What a shell has below the lowest energy that is counted, as in the 2s bands of N, O and F, is left out, so its count can be short.", "Energies are from the valence-band top, and states are counted down to −12 eV, or −17 for Bi 6s. A shell may have gaps between its marks, so its centre is a mean and needn't be a level. Weight in a distant band can pull a mark far out, and the centre too.", "The U lowers the filled states of the shell that it acts on and raises the empty ones, so these figures depend on its size.", "The shares of the highest filled and the lowest empty state are means over any states that are degenerate with them. Those within 0.3 eV can differ, since a flatter band nearby can outweigh that state.", "The rest of the states lies in shells that aren't named, such as most elements' outer s, or in no orbital, as between the atoms. Most metals' empty p shells aren't projected on, so their neighbours' counts and shares take in part of that weight.", "These states are calculated without spin–orbit coupling, which would split Bi 6p.", "The remaining notes are on the crystal's structure and ground state.", "r²SCAN+U can choose the wrong magnetic order, or give one to a crystal that really has none.", "A U can give moments to a compound with one d electron that really has none, as it does the metal SrVO₃, and VO₂, whose ions really pair.", "With a U, an order of the d orbitals can distort a crystal far more than it really does."], "caution": "The crystal's structure or ground state is in some doubt; see the notes after the results.", "values": {"filled_shells": {"Bi 6s": {"electrons_per_atom": 1.8, "centre_eV": -9.39, "lower_mark_eV": -11.8, "upper_mark_eV": -2.6}, "Bi 6p": {"electrons_per_atom": 1.2, "centre_eV": -5.35, "lower_mark_eV": -8.0, "upper_mark_eV": -2.7}, "V 3d": {"electrons_per_atom": 2.9, "centre_eV": -4.07, "lower_mark_eV": -8.1, "upper_mark_eV": -0.5}, "P 3p": {"electrons_per_atom": 1.0, "centre_eV": -6.33, "lower_mark_eV": -7.8, "upper_mark_eV": -3.4}, "O 2p": {"electrons_per_atom": 5.0, "centre_eV": -4.14, "lower_mark_eV": -7.8, "upper_mark_eV": -1.7}}, "shares_within_0.3_eV_of_the_valence_band_top_percent": {"V 3d": 66, "O 2p": 29, "P 3p": 1, "the rest": 3}, "shares_within_0.3_eV_of_the_conduction_band_bottom_percent": {"V 3d": 73, "O 2p": 22, "P 3p": 1, "Bi 6p": 1, "the rest": 3}, "shares_of_the_highest_filled_state_percent": {"V 3d": 65, "O 2p": 31, "P 3p": 1, "the rest": 3}, "shares_of_the_lowest_empty_state_percent": {"V 3d": 75, "O 2p": 19, "P 3p": 2, "Bi 6p": 1, "the rest": 3}, "other_spins_edge_below_the_valence_band_top_eV": 1.26, "other_spins_edge_above_the_conduction_band_bottom_eV": 0.88, "top_and_bottom_have_opposite_spins": false}, "structure": {"cell": {"a": 8.288, "b": 8.337, "c": 8.832, "alpha": 117.53, "beta": 90.17, "gamma": 119.81}, "sites": [["Bi", "1a", 0, 0, 0], ["Bi", "1a", 0.4731, 0.9533, 0.4193], ["V", "1a", 0.1439, 0.3106, 0.4631], ["V", "1a", 0.6306, 0.2835, 0.9193], ["V", "1a", 0.8387, 0.6909, 0.5237], ["P", "1a", 0.0103, 0.7833, 0.2351], ["P", "1a", 0.2252, 0.8088, 0.7424], ["P", "1a", 0.4471, 0.4762, 0.2371], ["P", "1a", 0.5778, 0.5247, 0.7436], ["P", "1a", 0.7594, 0.2276, 0.234], ["P", "1a", 0.9309, 0.1726, 0.7437], ["O", "1a", 0.0109, 0.2067, 0.5874], ["O", "1a", 0.0901, 0.2878, 0.909], ["O", "1a", 0.0954, 0.8564, 0.6653], ["O", "1a", 0.0995, 0.006, 0.2482], ["O", "1a", 0.176, 0.7577, 0.2673], ["O", "1a", 0.1817, 0.5839, 0.6002], ["O", "1a", 0.1837, 0.833, 0.915], ["O", "1a", 0.2433, 0.3618, 0.2632], ["O", "1a", 0.3885, 0.4203, 0.6034], ["O", "1a", 0.4343, 0.9749, 0.757], ["O", "1a", 0.4508, 0.3195, 0.0591], ["O", "1a", 0.4974, 0.6876, 0.2518], ["O", "1a", 0.5299, 0.3421, 0.781], ["O", "1a", 0.5639, 0.0882, 0.256], ["O", "1a", 0.584, 0.5222, 0.3884], ["O", "1a", 0.6523, 0.7419, 0.9136], ["O", "1a", 0.7221, 0.2022, 0.0503], ["O", "1a", 0.7432, 0.5495, 0.6576], ["O", "1a", 0.7867, 0.2387, 0.757], ["O", "1a", 0.8095, 0.9256, 0.6712], ["O", "1a", 0.8573, 0.5931, 0.0552], ["O", "1a", 0.8727, 0.4682, 0.3742], ["O", "1a", 0.8941, 0.1539, 0.2507], ["O", "1a", 0.9139, 0.809, 0.3828]], "relaxed_in": "r²SCAN+U (U = 1 eV on V)", "starting_structure": "a calculated one from the Materials Project"}, "ground_state": {"method": "r²SCAN+U", "program": "our DFT code", "energy_above_hull_meV_per_atom": 74, "magnetic_order": "ferromagnetic", "kind_of_order_is_decided_in_this_method": false}, "notes_on_the_results": {"notes": ["The remaining notes are on the crystal's structure and ground state.", "The crystal's relaxation began in space group R3 with 35 atoms in the primitive cell, and didn't keep that symmetry.", "Started from a learned potential's guess instead, DFT relaxes the crystal into another form, with space group P1 and 13.08 Å³ per atom, which is 6 meV per atom lower, and which the energy above the hull doesn't count.", "The magnetic order is undecided, since an order that lay near or below parallel spins in rougher runs has no final run on this structure.", "The electrons with a U may settle in several states, and this is the lowest that a search found in this cell."]}, "run_times": {"this_property": ["Our DFT code, r²SCAN+U single point with density of states (70 atoms, 48 k-points, 256-point k-mesh for the density of states, spin-polarised): 63 min on 16 vCPUs (Intel Xeon)."]}}